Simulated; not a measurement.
{"material": "amorphous SiO₂/largely crystalline HfO₂ with an oxide layer of 50% Ba and 50% Po", "family": "dipole layers between amorphous silica and largely crystalline hafnia", "design": {"dopant": "Ba", "codopant": "Po", "share": 50}, "added_cations_1e14_per_cm2": {"Ba": 3.63, "Po": 3.63}, "method": "Learned potentials made this structure. NEP89 quenched the two films, and PET-MAD relaxed them, and then, with every mass set to 25 u, melted the middle of the stack at 5000 K, held it at 3200 K for 4.5 ps, cooled it to 1400 K in 9 ps and then to 100 K, and relaxed it. r²SCAN at 500 eV (PAW, Γ point, dipole correction) then relaxed it for up to 12 steps, towards 0.12 eV/Å. Atoms tagged 0 stayed where the potentials put them, and those tagged 2 moved as one body. The undoped stacks' and crystalline oxides' values were calculated beforehand in the DFT code, with the same PAW files. A threshold shift is the vacuum step of a blank, which is the same stack with a layer of HfO₂, less this stack's.", "check_against_measurements": "This method missed its check: for six elements, differences between mean shifts were 0.32 V off, where 0.25 was allowed and predicting no change gives 0.44. That supports a large change's direction, and not its size. The other quantities are unchecked. No measured shift was compared for Ba. No measured shift was compared for Po.", "limits": "There is no silicon channel, gate metal or fixed charge, and the layer was put at the interface by hand. The potentials have no explicit long-range electrostatics. PET-MAD's energies favour large dipoles more than r²SCAN's do, so it probably exaggerates differences between layers. The slab's free faces can set its gap. The melt's height is fixed by an assumed volume for each oxide, which the added thickness mostly repeats.", "note": "This is one small glass. Its step scatters from glass to glass by 0.6 to 1.2 V, depending on the layer, so only the mean of many is a prediction. A state's shares are as the DFT code divides it among the atoms, and another division would give other shares.", "zero_of_the_shifts": "The blank only adds HfO₂ to HfO₂, which should shift nothing, yet its vacuum step lies 0.26 ± 0.05 V from that of the stack with no layer, for an unknown cause. So the zero of these shifts is unsure by about that much, and those from the blank were mostly more negative than the measured ones.", "threshold_shift_of_all_cells_V": {"mean": -1.152, "standard_error": 0.073, "cells": 127, "mean_from_the_stack_with_no_layer": -0.888}, "r2SCAN": {"vacuum_step_hafnia_less_silica_eV": 1.335, "slab_gap_eV": 2.34, "highest_filled_state_shares": {"O": 0.96, "Si": 0.0, "Hf": 0.04, "Ba": 0.0, "Po": 0.0}, "lowest_empty_state_shares": {"O": 0.45, "Si": 0.06, "Hf": 0.0, "Ba": 0.0, "Po": 0.48}, "threshold_shift_V": -3.011, "largest_force_left_eV_per_angstrom": 0.074, "dopants": {"Ba": {"effective_coordination_number": 6.33, "oxygen_bond_angstrom": 2.772, "share_of_its_oxygens_on_Si": 0.46, "share_of_its_oxygens_on_Hf": 0.62}, "Po": {"effective_coordination_number": 3.48, "oxygen_bond_angstrom": 2.071, "share_of_its_oxygens_on_Si": 0.43, "share_of_its_oxygens_on_Hf": 0.5}}, "Si_O_Si_bridges": 39, "oxygens_on_one_Si": 18, "O_O_bonds": 0}, "structure_from_the_learned_potentials": {"cell_angstrom": [10.5, 10.5, 30.0], "elements": "O O O O Si O O Si Si Si O O Si O O O O Si Si O O O O O Si Si O Si O O O O O Si Si Si O Si Si Si Si O O O O O O Si O O O O O O O O O O Si Si Si O O Si O O Si O O O Si O O O Hf O O Hf O O O Hf O O Hf O Hf Hf O O O O Hf Hf Hf O O O Hf Hf O O O O O O O Hf Hf Hf Hf O O Hf Hf O O O O Hf O O Hf Hf O Hf O Hf O O O Hf O O O O O O Hf O O O O O Ba Po O Ba O Po O Po O Po O O O O O O O Ba Ba O", "tags": "01001011111001110110111010011010100000000111001001101010000100000110111021211212122221222112111221122222221111111222111112112112121212122222121111111111111111111111", "positions_angstrom": [[6.782, 2.084, 7.623], [9.32, 8.674, 10.802], [2.41, 1.189, 8.42], [6.141, 0.869, 5.384], [3.456, 6.376, 17.55], [6.708, 7.78, 6.652], [4.718, 7.766, 11.861], [10.456, 2.042, 11.062], [10.392, 5.135, 9.951], [4.466, 9.132, 12.719], [3.649, 4.745, 12.66], [4.824, 8.987, 5.504], [7.979, 6.825, 7.07], [5.269, 2.5, 11.941], [4.937, 6.083, 9.85], [1.152, 5.686, 10.811], [10.348, 5.186, 8.305], [2.422, 0.429, 9.821], [8.508, 7.55, 10.045], [9.706, 1.882, 8.026], [1.271, 1.184, 10.66], [10.242, 6.553, 13.496], [9.029, 5.95, 10.379], [5.014, 4.557, 7.82], [5.199, 1.02, 11.228], [10.426, 5.354, 6.69], [1.465, 5.712, 6.238], [5.865, 4.356, 17.995], [2.13, 9.378, 9.468], [2.702, 5.34, 8.516], [10.17, 3.559, 10.465], [10.083, 3.88, 6.133], [1.379, 9.791, 16.846], [9.359, 0.531, 8.86], [7.016, 2.098, 6.01], [4.957, 0.007, 6.112], [5.346, 5.989, 5.562], [6.513, 0.741, 8.48], [1.21, 9.049, 8.144], [5.143, 7.518, 6.172], [9.977, 2.309, 6.479], [6.924, 7.616, 10.409], [8.211, 8.264, 13.508], [4.334, 4.921, 17.649], [9.336, 6.486, 6.194], [7.905, 10.429, 8.499], [3.857, 0.657, 10.457], [2.366, 6.455, 7.389], [0.948, 1.643, 6.144], [5.545, 10.305, 12.219], [6.271, 1.215, 10.007], [7.331, 5.355, 7.259], [9.58, 8.085, 15.734], [8.602, 1.874, 5.67], [3.878, 3.696, 10.217], [1.222, 7.476, 7.934], [6.362, 3.542, 5.61], [3.753, 7.246, 7.035], [2.174, 0.802, 6.824], [5.748, 6.759, 11.109], [5.979, 4.816, 6.54], [10.334, 9.829, 8.419], [5.356, 10.391, 7.709], [4.13, 4.898, 9.137], [1.809, 9.721, 6.796], [6.118, 4.119, 19.599], [3.8, 3.351, 11.882], [3.577, 0.885, 6.004], [9.249, 1.152, 10.362], [6.351, 5.581, 11.998], [9.102, 7.212, 14.397], [8.545, 7.534, 8.39], [7.624, 5.598, 22.79], [7.43, 1.368, 18.909], [2.372, 6.717, 23.087], [0.805, 4.068, 19.387], [2.411, 1.599, 20.975], [9.374, 1.466, 23.088], [7.661, 7.709, 18.941], [7.621, 8.124, 22.598], [8.152, 6.142, 15.164], [4.122, 4.133, 24.187], [4.114, 2.877, 22.604], [5.872, 8.09, 24.55], [2.371, 1.468, 23.088], [2.406, 6.768, 20.883], [5.874, 6.716, 23.082], [4.121, 9.382, 24.185], [2.374, 5.283, 24.617], [8.637, 0.588, 14.728], [6.363, 8.068, 16.325], [0.619, 8.124, 22.601], [7.609, 5.993, 19.925], [1.651, 10.05, 18.777], [2.0, 0.664, 13.507], [5.875, 5.282, 24.61], [0.62, 2.874, 22.606], [5.806, 1.603, 21.015], [8.017, 7.258, 17.052], [5.873, 1.466, 23.087], [9.373, 2.838, 24.558], [2.37, 8.09, 24.556], [5.872, 0.03, 24.613], [2.373, 0.032, 24.614], [4.122, 0.351, 22.794], [7.622, 2.874, 22.602], [8.637, 4.096, 19.582], [9.94, 4.23, 17.928], [7.435, 2.656, 20.389], [7.472, 1.287, 16.962], [4.262, 7.873, 20.439], [1.959, 6.209, 18.125], [6.975, 5.547, 17.726], [0.622, 9.379, 24.185], [7.623, 9.378, 24.183], [9.373, 0.029, 24.615], [3.281, 0.465, 14.895], [4.211, 7.485, 18.479], [5.934, 6.663, 20.916], [0.66, 2.425, 20.482], [0.978, 4.087, 13.41], [7.623, 0.349, 22.796], [4.193, 0.515, 20.339], [10.187, 10.064, 15.875], [9.371, 8.087, 24.553], [0.759, 6.67, 19.726], [2.872, 9.434, 20.341], [7.624, 4.132, 24.183], [5.839, 0.367, 16.282], [9.371, 5.281, 24.612], [3.469, 0.695, 18.501], [0.623, 4.13, 24.189], [0.426, 8.542, 19.344], [5.871, 2.841, 24.555], [0.8, 1.5, 15.178], [0.623, 0.347, 22.795], [0.624, 5.596, 22.796], [2.371, 2.841, 24.56], [9.374, 6.715, 23.083], [4.114, 8.126, 22.6], [9.289, 1.731, 20.996], [4.121, 5.6, 22.795], [0.511, 1.116, 19.01], [9.376, 6.527, 20.837], [5.58, 5.957, 14.532], [4.643, 9.215, 16.171], [8.782, 10.234, 17.245], [3.275, 2.369, 16.65], [2.955, 9.636, 12.555], [10.062, 3.082, 14.813], [0.259, 9.764, 13.714], [1.604, 5.852, 12.858], [2.81, 2.235, 12.489], [8.923, 10.089, 12.835], [6.041, 3.045, 17.069], [10.278, 1.803, 12.625], [3.627, 6.879, 16.017], [8.904, 2.8, 16.725], [5.442, 9.477, 20.29], [9.626, 6.138, 18.044], [4.937, 8.669, 14.195], [8.484, 9.643, 20.247], [7.239, 3.865, 10.402], [0.628, 4.068, 16.245]]}, "structure_after_r2SCAN": {"cell_angstrom": [10.5, 10.5, 30.0], "elements": "O O O O Si O O Si Si Si O O Si O O O O Si Si O O O O O Si Si O Si O O O O O Si Si Si O Si Si Si Si O O O O O O Si O O O O O O O O O O Si Si Si O O Si O O Si O O O Si O O O Hf O O Hf O O O Hf O O Hf O Hf Hf O O O O Hf Hf Hf O O O Hf Hf O O O O O O O Hf Hf Hf Hf O O Hf Hf O O O O Hf O O Hf Hf O Hf O Hf O O O Hf O O O O O O Hf O O O O O Ba Po O Ba O Po O Po O Po O O O O O O O Ba Ba O", "tags": "01001011111001110110111010011010100000000111001001101010000100000110111021211212122221222112111221122222221111111222111112112112121212122222121111111111111111111111", "positions_angstrom": [[6.782, 2.084, 7.623], [9.354, 8.678, 10.753], [2.41, 1.189, 8.42], [6.141, 0.869, 5.384], [3.258, 6.361, 17.359], [6.708, 7.78, 6.652], [4.663, 7.807, 11.737], [10.46, 2.054, 11.035], [10.4, 5.151, 9.954], [4.396, 9.141, 12.646], [3.632, 4.75, 12.664], [4.824, 8.987, 5.504], [7.979, 6.825, 7.07], [5.248, 2.507, 11.945], [4.959, 6.094, 9.8], [1.146, 5.726, 10.805], [10.348, 5.186, 8.305], [2.427, 0.42, 9.821], [8.518, 7.552, 10.042], [9.706, 1.882, 8.026], [1.251, 1.162, 10.626], [10.257, 6.676, 13.414], [9.019, 5.948, 10.369], [5.014, 4.557, 7.82], [5.189, 1.034, 11.221], [10.426, 5.354, 6.69], [1.465, 5.712, 6.238], [5.694, 4.341, 17.836], [2.147, 9.371, 9.453], [2.702, 5.34, 8.516], [10.192, 3.566, 10.433], [10.083, 3.88, 6.133], [1.284, 9.706, 16.734], [9.359, 0.531, 8.86], [7.016, 2.098, 6.01], [4.957, 0.007, 6.112], [5.346, 5.989, 5.562], [6.513, 0.741, 8.48], [1.21, 9.049, 8.144], [5.143, 7.518, 6.172], [9.977, 2.309, 6.479], [6.932, 7.646, 10.393], [8.132, 8.254, 13.356], [4.164, 4.918, 17.511], [9.336, 6.486, 6.194], [7.905, 10.429, 8.499], [3.87, 0.696, 10.406], [2.366, 6.455, 7.389], [0.948, 1.643, 6.144], [5.518, 10.304, 12.193], [6.278, 1.224, 10.007], [7.331, 5.355, 7.259], [9.411, 8.121, 15.615], [8.602, 1.874, 5.67], [3.881, 3.708, 10.215], [1.222, 7.476, 7.934], [6.362, 3.542, 5.61], [3.753, 7.246, 7.035], [2.174, 0.802, 6.824], [5.736, 6.797, 11.069], [5.979, 4.816, 6.54], [10.334, 9.829, 8.419], [5.356, 10.391, 7.709], [4.13, 4.898, 9.137], [1.809, 9.721, 6.796], [5.966, 4.088, 19.428], [3.775, 3.363, 11.882], [3.577, 0.885, 6.004], [9.24, 1.169, 10.348], [6.323, 5.619, 11.967], [9.023, 7.223, 14.276], [8.545, 7.534, 8.39], [7.507, 5.557, 22.583], [7.257, 1.37, 18.723], [2.255, 6.676, 22.88], [0.646, 4.148, 19.31], [2.276, 1.536, 20.734], [9.257, 1.425, 22.881], [7.528, 7.664, 18.761], [7.505, 8.083, 22.391], [8.103, 6.09, 14.973], [4.005, 4.093, 23.98], [3.997, 2.836, 22.397], [5.755, 8.049, 24.343], [2.255, 1.428, 22.881], [2.296, 6.746, 20.674], [5.757, 6.675, 22.875], [4.004, 9.342, 23.978], [2.258, 5.242, 24.41], [8.534, 0.573, 14.548], [6.217, 8.009, 16.184], [0.502, 8.083, 22.394], [7.464, 5.971, 19.785], [1.517, 10.08, 18.658], [1.921, 0.666, 13.441], [5.758, 5.241, 24.403], [0.503, 2.834, 22.398], [5.706, 1.555, 20.807], [7.885, 7.192, 16.903], [5.756, 1.425, 22.88], [9.256, 2.798, 24.351], [2.253, 8.05, 24.349], [5.755, -0.011, 24.406], [2.256, -0.009, 24.407], [4.005, 0.31, 22.587], [7.505, 2.833, 22.395], [8.471, 4.09, 19.374], [9.828, 4.236, 17.819], [7.312, 2.635, 20.224], [7.32, 1.335, 16.808], [4.115, 7.836, 20.246], [1.772, 6.209, 17.952], [6.809, 5.509, 17.514], [0.505, 9.338, 23.978], [7.506, 9.338, 23.976], [9.256, -0.012, 24.408], [3.174, 0.493, 14.825], [4.033, 7.505, 18.241], [5.785, 6.632, 20.706], [0.55, 2.43, 20.299], [0.903, 4.162, 13.353], [7.506, 0.308, 22.589], [4.093, 0.469, 20.16], [10.107, 10.077, 15.798], [9.255, 8.046, 24.346], [0.624, 6.7, 19.594], [2.75, 9.408, 20.175], [7.507, 4.091, 23.976], [5.783, 0.275, 16.132], [9.255, 5.24, 24.405], [3.415, 0.579, 18.283], [0.506, 4.09, 23.982], [0.281, 8.58, 19.204], [5.754, 2.801, 24.348], [0.663, 1.464, 15.111], [0.506, 0.307, 22.588], [0.508, 5.555, 22.589], [2.254, 2.8, 24.353], [9.258, 6.674, 22.876], [3.997, 8.085, 22.393], [9.184, 1.697, 20.752], [4.005, 5.559, 22.588], [0.512, 1.286, 18.665], [9.242, 6.498, 20.637], [5.468, 5.916, 14.511], [4.542, 9.194, 16.104], [8.722, 10.361, 17.114], [3.003, 2.405, 16.623], [2.9, 9.684, 12.424], [9.984, 3.087, 14.758], [0.213, 9.742, 13.596], [1.581, 5.898, 12.865], [2.761, 2.253, 12.433], [8.881, 10.061, 12.761], [5.853, 3.044, 16.881], [10.286, 1.826, 12.588], [3.402, 6.79, 15.806], [8.744, 2.866, 16.528], [5.329, 9.426, 20.076], [9.499, 6.123, 17.833], [4.77, 8.636, 14.117], [8.192, 9.622, 20.114], [7.231, 3.888, 10.445], [0.588, 3.995, 16.168]]}, "run_times": ["melt and quench of 2 cells with the learned potential PET-MAD, 64 runs (164 atoms): 2,503 to 6,316 s each on 4 vCPUs (AMD EPYC, Intel Xeon).", "r²SCAN relaxation, 127 runs (164 atoms): 469 to 2,619 s each on 16 vCPUs (AMD EPYC, Intel Xeon).", "HSE06 single point, 4 runs (164 atoms): 750 to 1,124 s each on 16 vCPUs (AMD EPYC, Intel Xeon)."]}